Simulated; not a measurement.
{"material": "β-AlGaO₃/β-Al₀.₅In₀.₅GaO₃ on β-Ga₂O₃(010)", "family": "junctions of β-Ga₂O₃'s alloys", "design": {"substrate": "beta-Ga2O3", "face": "010", "first": "beta-AlGaO3", "second": "beta-Al0.5In0.5GaO3"}, "junction": "β-AlGaO₃/β-Al₀.₅In₀.₅GaO₃ on β-Ga₂O₃(010)", "structure": "β-gallia", "substrate": "β-Ga₂O₃", "face": "(010)", "method": {"program": "dft", "version": "0.2.0 for most permittivities and relaxations of superlattices", "settings": "PAW at 520 eV. Each layer is relaxed in r²SCAN as a strained bulk crystal. Its band edges are those of a dielectric-dependent hybrid, which is PBE0 with its share of exact exchange set once to the inverse of the layer's electronic permittivity in r²SCAN. r²SCAN adds the shifts from a finer k-mesh and from spin–orbit coupling. The potentials at the atoms of an r²SCAN superlattice line up the two layers, whose middles are held while the interfaces relax, and the barriers are the mean of its two interfaces'."}, "check_against_measurements": {"summary": "The barrier for electrons was compared with 10 measured junctions of β-(Al,Ga)₂O₃ on β-Ga₂O₃ (Bhuiyan et al., 2020, 2021 and 2023; Wakabayashi et al., 2018), each a valence offset from photoemission plus measured gaps, with up to 52% Al, which was rounded to eighths. Its mean error was 0.07 eV in a value and 0.12 eV in a change between two junctions, but nine of the ten come from one laboratory and are uncertain by 0.15 to 0.2 eV, and four are on (100), which isn't offered here since its calculated value depends by up to 0.2 eV on where the alloy's cell is cut. The barrier for holes, on which the type of alignment rests, failed its check, and the face's effect, alloys with In or more Al, other substrates and the gaps are unchecked.", "properties": {"barrier for electrons": {"bar": "met", "least_change_taken_as_resolved": "0.2 eV"}}, "failed": {"barrier for holes": "an error in a change of 0.133 eV, against a bar of 0.06 and 0.125 for predicting no change"}}, "warnings": "An alloy is one small ordered cell, the interfaces are undoped, and the atoms don't vibrate. Whether a layer could be grown, or would relax its strain, separate or take another structure, is untested.", "definitions": "The barrier for electrons is the second layer's conduction edge less the first's, and that for holes is the first's valence edge less the second's. Of the four methods, the last is the result, and the only one that the check against measurements speaks of. The substrate only sets the lattice in the plane. Strain is positive under tension, against a lattice that in an alloy is interpolated linearly between calculated ones.", "barriers_from_the_first_layer_into_the_second_eV": {"r²SCAN": {"electrons": -1.079, "holes": -0.016}, "HSE06": {"electrons": -1.095, "holes": -0.073}, "dielectric-dependent hybrid": {"electrons": -1.19, "holes": -0.236}, "that hybrid with spin–orbit coupling": {"electrons": -1.19, "holes": -0.235}}, "calculated_alignment": "straddling (type I)", "layers": [{"material": "β-AlGaO₃", "is_an_ordered_model_of_an_alloy": true, "strains_along_the_cell_vectors_in_the_plane_percent": [1.66, 1.85], "principal_strains_in_the_plane_percent": [1.64, 1.93], "strain_along_the_growth_percent": -1.58, "mean_bonds_A": {"Al–O": 1.942, "Ga–O in tetrahedra": 1.854}, "electronic_permittivity_r2scan": 3.37, "share_of_exact_exchange": 0.297, "orbitals_of_the_edges_r2scan": {"valence": {"O 2p": 0.981, "Ga 4p": 0.008}, "conduction": {"O 2s": 0.3, "O 2p": 0.061, "Al 3s": 0.198, "Ga 4s": 0.422, "Ga 4p": 0.018}}, "gap_eV": {"r²SCAN": 3.737, "HSE06": 4.881, "dielectric-dependent hybrid": 6.115, "that hybrid with spin–orbit coupling": 6.116}, "structure_before_relaxing_A": {"symbols": ["O", "O", "O", "O", "O", "O", "O", "O", "O", "O", "O", "O", "Al", "Al", "Al", "Al", "Ga", "Ga", "Ga", "Ga"], "cell": [[5.809, 0.0, 0.0], [-2.925066, 11.899769, 0.0], [0.0, 0.0, 2.942612]], "positions": [[0.156354, 1.963462, 0.0], [2.764431, 2.05866, 0.0], [0.04208, 5.902285, 0.0], [2.841854, 5.997484, 0.0], [0.119503, 9.841109, 0.0], [2.72758, 9.936307, 0.0], [4.304387, 0.047599, 1.471306], [1.582036, 3.891225, 1.471306], [4.190113, 3.986423, 1.471306], [-1.306179, 7.913346, 1.471306], [1.301898, 8.008545, 1.471306], [-1.420453, 11.85217, 1.471306], [2.990452, 4.045922, 0.0], [-0.106518, 7.853848, 0.0], [1.356015, 1.903963, 1.471306], [1.527919, 9.995806, 1.471306], [4.354899, 1.070979, 0.0], [-1.470965, 10.82879, 0.0], [-0.008432, 4.878905, 1.471306], [2.892366, 7.020864, 1.471306]]}, "structure_after_relaxing_A": {"symbols": ["O", "O", "O", "O", "O", "O", "O", "O", "O", "O", "O", "O", "Al", "Al", "Al", "Al", "Ga", "Ga", "Ga", "Ga"], "cell": [[5.809, 0.0, 0.0], [-2.925066, 11.899769, 0.0], [0.0, 0.0, 2.927117]], "positions": [[0.203395, 1.934882, 0.0], [2.757639, 2.091436, -0.0], [0.047462, 5.9645, 0.0], [2.836473, 5.935269, 0.0], [0.126295, 9.808333, 0.0], [2.680539, 9.964887, 0.0], [4.299005, -0.014615, 1.463558], [1.588828, 3.858448, 1.463558], [4.143072, 4.015002, 1.463558], [-1.259138, 7.884767, 1.463558], [1.295106, 8.041321, 1.463558], [-1.415071, 11.914385, 1.463558], [2.954693, 4.054115, 0.0], [-0.070759, 7.845654, -0.0], [1.391774, 1.89577, 1.463558], [1.49216, 10.003999, 1.463558], [4.36664, 1.090225, 0.0], [-1.482705, 10.809544, 0.0], [-0.020172, 4.85966, 1.463558], [2.904107, 7.040109, 1.463558]]}}, {"material": "β-Al₀.₅In₀.₅GaO₃", "is_an_ordered_model_of_an_alloy": true, "strains_along_the_cell_vectors_in_the_plane_percent": [-0.99, -2.02], "principal_strains_in_the_plane_percent": [-2.65, -0.72], "strain_along_the_growth_percent": 1.16, "mean_bonds_A": {"In–O": 2.128, "Al–O": 1.963, "Ga–O in tetrahedra": 1.84}, "electronic_permittivity_r2scan": 3.62, "share_of_exact_exchange": 0.276, "orbitals_of_the_edges_r2scan": {"valence": {"O 2p": 0.985, "Ga 3d": 0.01}, "conduction": {"O 2s": 0.281, "O 2p": 0.092, "In 5s": 0.213, "In 5p": 0.013, "Al 3s": 0.073, "Ga 4s": 0.316, "Ga 4p": 0.01}}, "gap_eV": {"r²SCAN": 2.641, "HSE06": 3.714, "dielectric-dependent hybrid": 4.69, "that hybrid with spin–orbit coupling": 4.691}, "structure_before_relaxing_A": {"symbols": ["O", "O", "O", "O", "O", "O", "O", "O", "O", "O", "O", "O", "In", "In", "Al", "Al", "Ga", "Ga", "Ga", "Ga"], "cell": [[5.809, 0.0, 0.0], [-2.925066, 11.899769, 0.0], [0.0, 0.0, 3.131851]], "positions": [[0.156354, 1.963462, 0.0], [2.764431, 2.05866, 0.0], [0.04208, 5.902285, 0.0], [2.841854, 5.997484, 0.0], [0.119503, 9.841109, 0.0], [2.72758, 9.936307, 0.0], [4.304387, 0.047599, 1.565926], [1.582036, 3.891225, 1.565926], [4.190113, 3.986423, 1.565926], [-1.306179, 7.913346, 1.565926], [1.301898, 8.008545, 1.565926], [-1.420453, 11.85217, 1.565926], [2.990452, 4.045922, 0.0], [-0.106518, 7.853848, 0.0], [1.356015, 1.903963, 1.565926], [1.527919, 9.995806, 1.565926], [4.354899, 1.070979, 0.0], [-1.470965, 10.82879, 0.0], [-0.008432, 4.878905, 1.565926], [2.892366, 7.020864, 1.565926]]}, "structure_after_relaxing_A": {"symbols": ["O", "O", "O", "O", "O", "O", "O", "O", "O", "O", "O", "O", "In", "In", "Al", "Al", "Ga", "Ga", "Ga", "Ga"], "cell": [[5.809, 0.0, 0.0], [-2.925066, 11.899769, 0.0], [0.0, 0.0, 3.135835]], "positions": [[0.190585, 1.823605, 0.0], [2.680949, 1.862334, 0.0], [0.062675, 5.76862, 0.0], [2.821259, 6.131149, 0.0], [0.202985, 10.037435, 0.0], [2.693349, 10.076164, 0.0], [4.340293, 0.046621, 1.567917], [1.477548, 3.692052, 1.567917], [4.28986, 3.853941, 1.567917], [-1.405926, 8.045828, 1.567917], [1.406386, 8.207717, 1.567917], [-1.456359, 11.853148, 1.567917], [2.943227, 3.998786, 0.0], [-0.059293, 7.900984, 0.0], [1.302342, 1.763107, 1.567917], [1.581592, 10.136662, 1.567917], [4.345082, 1.014422, 0.0], [-1.461148, 10.885347, 0.0], [0.007093, 4.787312, 1.567917], [2.876841, 7.112457, 1.567917]]}}], "superlattice": {"thicknesses_A": {"β-Al₀.₅In₀.₅GaO₃": 11.0, "β-AlGaO₃": 10.2}, "atoms_held": [2, 5, 9, 12, 16, 19, 22, 25, 29, 32, 36, 39, 44, 47, 50, 53, 58, 61, 64, 67, 71, 74, 78, 81, 85, 88, 93, 96, 100, 103, 107, 110, 113, 116, 121, 124, 127, 130, 135, 138], "structure_before_relaxing_A": {"symbols": ["O", "O", "O", "O", "O", "O", "O", "O", "O", "O", "O", "O", "O", "O", "O", "O", "O", "O", "O", "O", "O", "O", "O", "O", "O", "O", "O", "O", "O", "O", "O", "O", "O", "O", "O", "O", "O", "O", "O", "O", "O", "O", "In", "In", "In", "In", "In", "In", "In", "Al", "Al", "Al", "Al", "Al", "Al", "Al", "Ga", "Ga", "Ga", "Ga", "Ga", "Ga", "Ga", "Ga", "Ga", "Ga", "Ga", "Ga", "Ga", "Ga", "O", "O", "O", "O", "O", "O", "O", "O", "O", "O", "O", "O", "O", "O", "O", "O", "O", "O", "O", "O", "O", "O", "O", "O", "O", "O", "O", "O", "O", "O", "O", "O", "O", "O", "O", "O", "O", "O", "O", "O", "O", "O", "Al", "Al", "Al", "Al", "Al", "Al", "Al", "Al", "Al", "Al", "Al", "Al", "Al", "Al", "Ga", "Ga", "Ga", "Ga", "Ga", "Ga", "Ga", "Ga", "Ga", "Ga", "Ga", "Ga", "Ga", "Ga"], "cell": [[5.809, 0.0, 0.0], [-2.925066, 11.899769, 0.0], [0.0, 0.0, 21.220332]], "positions": [[0.190585, 1.823605, 0.0], [0.190585, 1.823605, 3.135835], [0.190585, 1.823605, 6.27167], [0.190585, 1.823605, 9.407505], [2.680949, 1.862334, 3.135835], [2.680949, 1.862334, 6.27167], [2.680949, 1.862334, 9.407505], [0.062675, 5.76862, 0.0], [0.062675, 5.76862, 3.135835], [0.062675, 5.76862, 6.27167], [0.062675, 5.76862, 9.407505], [2.821259, 6.131149, 3.135835], [2.821259, 6.131149, 6.27167], [2.821259, 6.131149, 9.407505], [0.202985, 10.037435, 0.0], [0.202985, 10.037435, 3.135835], [0.202985, 10.037435, 6.27167], [0.202985, 10.037435, 9.407505], [2.693349, 10.076164, 3.135835], [2.693349, 10.076164, 6.27167], [2.693349, 10.076164, 9.407505], [4.340293, 0.046621, 1.567917], [4.340293, 0.046621, 4.703752], [4.340293, 0.046621, 7.839587], [1.477548, 3.692052, 1.567917], [1.477548, 3.692052, 4.703752], [1.477548, 3.692052, 7.839587], [1.477548, 3.692052, 10.975422], [4.28986, 3.853941, 1.567917], [4.28986, 3.853941, 4.703752], [4.28986, 3.853941, 7.839587], [-1.405926, 8.045828, 1.567917], [-1.405926, 8.045828, 4.703752], [-1.405926, 8.045828, 7.839587], [-1.405926, 8.045828, 10.975422], [1.406386, 8.207717, 1.567917], [1.406386, 8.207717, 4.703752], [1.406386, 8.207717, 7.839587], [-1.456359, 11.853148, 1.567917], [-1.456359, 11.853148, 4.703752], [-1.456359, 11.853148, 7.839587], [-1.456359, 11.853148, 10.975422], [2.943227, 3.998786, 0.0], [2.943227, 3.998786, 3.135835], [2.943227, 3.998786, 6.27167], [2.943227, 3.998786, 9.407505], [-0.059293, 7.900984, 3.135835], [-0.059293, 7.900984, 6.27167], [-0.059293, 7.900984, 9.407505], [1.302342, 1.763107, 1.567917], [1.302342, 1.763107, 4.703752], [1.302342, 1.763107, 7.839587], [1.581592, 10.136662, 1.567917], [1.581592, 10.136662, 4.703752], [1.581592, 10.136662, 7.839587], [1.581592, 10.136662, 10.975422], [4.345082, 1.014422, 0.0], [4.345082, 1.014422, 3.135835], [4.345082, 1.014422, 6.27167], [4.345082, 1.014422, 9.407505], [-1.461148, 10.885347, 3.135835], [-1.461148, 10.885347, 6.27167], [-1.461148, 10.885347, 9.407505], [0.007093, 4.787312, 1.567917], [0.007093, 4.787312, 4.703752], [0.007093, 4.787312, 7.839587], [2.876841, 7.112457, 1.567917], [2.876841, 7.112457, 4.703752], [2.876841, 7.112457, 7.839587], [2.876841, 7.112457, 10.975422], [0.203395, 1.934882, 12.438981], [0.203395, 1.934882, 15.366098], [0.203395, 1.934882, 18.293215], [2.757639, 2.091436, 12.438981], [2.757639, 2.091436, 15.366098], [2.757639, 2.091436, 18.293215], [2.757639, 2.091436, 0.0], [0.047462, 5.9645, 12.438981], [0.047462, 5.9645, 15.366098], [0.047462, 5.9645, 18.293215], [2.836473, 5.935269, 12.438981], [2.836473, 5.935269, 15.366098], [2.836473, 5.935269, 18.293215], [2.836473, 5.935269, 0.0], [0.126295, 9.808333, 12.438981], [0.126295, 9.808333, 15.366098], [0.126295, 9.808333, 18.293215], [2.680539, 9.964887, 12.438981], [2.680539, 9.964887, 15.366098], [2.680539, 9.964887, 18.293215], [2.680539, 9.964887, 0.0], [1.373939, 11.885154, 10.975422], [1.373939, 11.885154, 13.902539], [1.373939, 11.885154, 16.829656], [1.373939, 11.885154, 19.756773], [1.588828, 3.858448, 13.902539], [1.588828, 3.858448, 16.829656], [1.588828, 3.858448, 19.756773], [4.143072, 4.015002, 10.975422], [4.143072, 4.015002, 13.902539], [4.143072, 4.015002, 16.829656], [4.143072, 4.015002, 19.756773], [-1.259138, 7.884767, 13.902539], [-1.259138, 7.884767, 16.829656], [-1.259138, 7.884767, 19.756773], [1.295106, 8.041321, 10.975422], [1.295106, 8.041321, 13.902539], [1.295106, 8.041321, 16.829656], [1.295106, 8.041321, 19.756773], [1.509995, 0.014616, 13.902539], [1.509995, 0.014616, 16.829656], [1.509995, 0.014616, 19.756773], [2.954693, 4.054115, 12.438981], [2.954693, 4.054115, 15.366098], [2.954693, 4.054115, 18.293215], [-0.070759, 7.845654, 12.438981], [-0.070759, 7.845654, 15.366098], [-0.070759, 7.845654, 18.293215], [-0.070759, 7.845654, 0.0], [1.391774, 1.89577, 10.975422], [1.391774, 1.89577, 13.902539], [1.391774, 1.89577, 16.829656], [1.391774, 1.89577, 19.756773], [1.49216, 10.003999, 13.902539], [1.49216, 10.003999, 16.829656], [1.49216, 10.003999, 19.756773], [4.36664, 1.090225, 12.438981], [4.36664, 1.090225, 15.366098], [4.36664, 1.090225, 18.293215], [-1.482705, 10.809544, 12.438981], [-1.482705, 10.809544, 15.366098], [-1.482705, 10.809544, 18.293215], [-1.482705, 10.809544, 0.0], [-0.020172, 4.85966, 10.975422], [-0.020172, 4.85966, 13.902539], [-0.020172, 4.85966, 16.829656], [-0.020172, 4.85966, 19.756773], [2.904107, 7.040109, 13.902539], [2.904107, 7.040109, 16.829656], [2.904107, 7.040109, 19.756773]]}, "structure_after_relaxing_A": {"symbols": ["O", "O", "O", "O", "O", "O", "O", "O", "O", "O", "O", "O", "O", "O", "O", "O", "O", "O", "O", "O", "O", "O", "O", "O", "O", "O", "O", "O", "O", "O", "O", "O", "O", "O", "O", "O", "O", "O", "O", "O", "O", "O", "In", "In", "In", "In", "In", "In", "In", "Al", "Al", "Al", "Al", "Al", "Al", "Al", "Ga", "Ga", "Ga", "Ga", "Ga", "Ga", "Ga", "Ga", "Ga", "Ga", "Ga", "Ga", "Ga", "Ga", "O", "O", "O", "O", "O", "O", "O", "O", "O", "O", "O", "O", "O", "O", "O", "O", "O", "O", "O", "O", "O", "O", "O", "O", "O", "O", "O", "O", "O", "O", "O", "O", "O", "O", "O", "O", "O", "O", "O", "O", "O", "O", "Al", "Al", "Al", "Al", "Al", "Al", "Al", "Al", "Al", "Al", "Al", "Al", "Al", "Al", "Ga", "Ga", "Ga", "Ga", "Ga", "Ga", "Ga", "Ga", "Ga", "Ga", "Ga", "Ga", "Ga", "Ga"], "cell": [[5.809, 0.0, 0.0], [-2.925066, 11.899769, 0.0], [0.0, 0.0, 21.220332]], "positions": [[0.181036, 1.872092, 0.071945], [0.1883, 1.819103, 3.150895], [0.190585, 1.823605, 6.27167], [0.189354, 1.8729, 9.388386], [2.682819, 1.885918, 3.132776], [2.680949, 1.862334, 6.27167], [2.694826, 1.90429, 9.409717], [0.060902, 5.974487, 0.072377], [0.107161, 5.793728, 3.172646], [0.062675, 5.76862, 6.27167], [0.040912, 5.730832, 9.382428], [2.884037, 6.188362, 3.113406], [2.821259, 6.131149, 6.27167], [2.841893, 6.169157, 9.382059], [0.133381, 9.854982, 0.035027], [0.194131, 10.020979, 3.133738], [0.202985, 10.037435, 6.27167], [0.187789, 9.995864, 9.410175], [2.696458, 10.023143, 3.133952], [2.693349, 10.076164, 6.27167], [2.693184, 10.027592, 9.38815], [4.315673, 0.004721, 1.604177], [4.340293, 0.046621, 4.703752], [4.337899, 0.034459, 7.835797], [1.486292, 3.741032, 1.578081], [1.477548, 3.692052, 4.703752], [1.499231, 3.699307, 7.849082], [1.541672, 3.78407, 11.056825], [4.342745, 3.900365, 1.581532], [4.28986, 3.853941, 4.703752], [4.284271, 3.834752, 7.852294], [-1.285282, 7.998365, 1.381928], [-1.405926, 8.045828, 4.703752], [-1.401022, 8.065249, 7.85218], [-1.335017, 7.948095, 11.137165], [1.336148, 8.159002, 1.467348], [1.406386, 8.207717, 4.703752], [1.383828, 8.200958, 7.85009], [-1.456481, 11.859261, 1.592311], [-1.456359, 11.853148, 4.703752], [-1.454723, 11.865826, 7.835789], [-1.434536, 11.885295, 10.916068], [2.998214, 4.043966, 0.007104], [2.954272, 4.045154, 3.124555], [2.943227, 3.998786, 6.27167], [2.976057, 4.052121, 9.455299], [-0.083365, 7.893037, 3.094891], [-0.059293, 7.900984, 6.27167], [-0.093175, 7.847836, 9.455613], [1.315332, 1.797354, 1.608311], [1.302342, 1.763107, 4.703752], [1.314747, 1.786526, 7.828096], [1.533563, 10.079162, 1.597011], [1.581592, 10.136662, 4.703752], [1.567768, 10.113754, 7.827223], [1.528588, 10.071039, 10.91045], [4.353007, 1.019277, 0.079281], [4.337764, 1.02418, 3.144503], [4.345082, 1.014422, 6.27167], [4.353493, 1.028268, 9.379736], [-1.473888, 10.87911, 3.145944], [-1.461148, 10.885347, 6.27167], [-1.470846, 10.871652, 9.379581], [0.040051, 4.886536, 1.566858], [0.007093, 4.787312, 4.703752], [0.008716, 4.763582, 7.821791], [2.909384, 7.193615, 1.549597], [2.876841, 7.112457, 4.703752], [2.874175, 7.138026, 7.822543], [2.88262, 7.079014, 10.991208], [0.212068, 1.886301, 12.413085], [0.203395, 1.934882, 15.366098], [0.206538, 1.882468, 18.298195], [2.755042, 2.063027, 12.443809], [2.757639, 2.091436, 15.366098], [2.754149, 2.076562, 18.299113], [2.69551, 1.908247, 0.063182], [0.064002, 5.988498, 12.41241], [0.047462, 5.9645, 15.366098], [0.079905, 6.006146, 18.276553], [2.818943, 5.911845, 12.413255], [2.836473, 5.935269, 15.366098], [2.841977, 5.957926, 18.325213], [2.830199, 6.125835, 0.078633], [0.127651, 9.837102, 12.443849], [0.126295, 9.808333, 15.366098], [0.12613, 9.818833, 18.290604], [2.670488, 10.01374, 12.413545], [2.680539, 9.964887, 15.366098], [2.675324, 9.961411, 18.313107], [2.666833, 10.016794, 0.074914], [1.391415, 11.914623, 10.916255], [1.373791, 11.897049, 13.893665], [1.373939, 11.885154, 16.829656], [1.369379, 11.884449, 19.783883], [1.583202, 3.85506, 13.906021], [1.588828, 3.858448, 16.829656], [1.530615, 3.819836, 19.656487], [4.217494, 3.952152, 11.136979], [4.146745, 4.024336, 13.928272], [4.143072, 4.015002, 16.829656], [4.262205, 3.996981, 19.578207], [-1.263423, 7.875468, 13.928766], [-1.259138, 7.884767, 16.829656], [-1.227051, 7.908521, 19.749084], [1.341211, 8.11598, 11.056774], [1.299893, 8.044746, 13.905731], [1.295106, 8.041321, 16.829656], [1.297925, 8.080496, 19.778413], [1.509082, 0.003261, 13.893531], [1.509995, 0.014616, 16.829656], [1.486612, -0.022879, 19.791686], [2.945596, 4.011268, 12.493172], [2.954693, 4.054115, 15.366098], [2.953157, 4.044713, 18.249829], [-0.062627, 7.888584, 12.493066], [-0.070759, 7.845654, 15.366098], [-0.061873, 7.876076, 18.276709], [-0.049046, 7.914859, -0.011123], [1.354038, 1.828977, 10.910466], [1.386881, 1.870593, 13.889369], [1.391774, 1.89577, 16.829656], [1.348328, 1.835818, 19.786668], [1.495417, 10.029662, 13.88994], [1.49216, 10.003999, 16.829656], [1.493989, 10.033504, 19.796545], [4.363112, 1.083031, 12.408622], [4.36664, 1.090225, 15.366098], [4.356193, 1.080279, 18.30759], [-1.480532, 10.817077, 12.408601], [-1.482705, 10.809544, 15.366098], [-1.488566, 10.811668, 18.302597], [-1.480765, 10.817304, 0.076915], [9.4e-05, 4.82053, 10.991014], [-0.020045, 4.876106, 13.889616], [-0.020172, 4.85966, 16.829656], [0.020884, 4.927654, 19.749258], [2.903174, 7.025305, 13.889755], [2.904107, 7.040109, 16.829656], [2.920831, 7.11834, 19.760341]]}}, "run_times": ["r²SCAN relaxation of a strained layer in the DFT code, 2 runs (20 atoms): 23 to 29 s each on 16 vCPUs (AMD EPYC).", "r²SCAN bands and permittivity of a strained layer in the DFT code, 2 runs (20 atoms): 193 to 294 s each on 16 vCPUs (AMD EPYC).", "r²SCAN, HSE06, dielectric-dependent hybrid and spin–orbit levels of a strained layer in the DFT code, 2 runs (20 atoms): 45 to 62 s each on 16 vCPUs (AMD EPYC).", "r²SCAN relaxation of the superlattice (140 atoms): 155 s on 16 vCPUs (AMD EPYC)."]}